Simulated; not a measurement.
{"formula": "Rh2TaSn", "space_group": "I4/mmm", "property": "Bader charges", "method": {"name": "r²SCAN, with Bader's analysis of the density", "program": "our DFT code", "known_error": "In our tests on over 100 crystals, our DFT code's and VASP's mean charges of an element differed by 0.01 e in the median, and by about 0.3 e at most, in perchlorates, where our DFT code's match a calculation with all the electrons."}, "notes": ["A Bader charge is not an oxidation state: in a salt it's usually smaller, and in an alloy it also counts how the atoms share the space.", "Our own script averages the atoms' charges, and gives any maximum of the density on a bond between two like atoms of a non-metal or metalloid to those atoms.", "Electrons between the atoms, as in an electride, count as an atom's unless the density has a maximum there.", "The values leave out spin–orbit coupling."], "caution": "The crystal's structure or ground state is in some doubt; see the notes after the results.", "structure": {"cell": {"a": 4.117, "c": 7.584}, "sites": [["Rh", "4d", 0, 0.5, 0.25], ["Ta", "2a", 0, 0, 0], ["Sn", "2b", 0, 0, 0.5]], "relaxed_in": "r²SCAN", "starting_structure": "a calculated one from the Alexandria database"}, "values": {"mean_charges_e": {"Rh": -0.81, "Ta": 1.34, "Sn": 0.29}, "mean_basin_volumes_Å3": {"Rh": 17.2, "Ta": 13.6, "Sn": 16.3}}, "ground_state": {"method": "r²SCAN", "program": "our DFT code", "energy_above_hull_meV_per_atom": 80, "magnetic_order": "ferromagnetic", "kind_of_order_is_decided_in_this_method": false}, "notes_on_the_results": {"notes": ["The remaining notes are on the crystal's structure and ground state.", "The magnetic order is undecided, since the lowest states are too close to rank with confidence. DFT often gives a metal weak moments that the real one lacks, so this one's may not be real."]}, "run_times": {"this_property": ["Our DFT code, r²SCAN single point with Bader charges (4 atoms, 3,456 k-points, spin-polarised): 73 s on 4 vCPUs (AMD EPYC)."]}}